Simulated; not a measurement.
{"formula": "RbBeAs", "space_group": "C2/m", "property": "Bader charges", "method": {"name": "r²SCAN+rVV10, with Bader's analysis of the density", "program": "our DFT code", "known_error": "In our tests on over 100 crystals, our DFT code's and VASP's mean charges of an element differed by 0.01 e in the median, and by about 0.3 e at most, in perchlorates, where our DFT code's match a calculation with all the electrons."}, "notes": ["A Bader charge is not an oxidation state: in a salt it's usually smaller, and in an alloy it also counts how the atoms share the space.", "Our own script averages the atoms' charges, and gives any maximum of the density on a bond between two like atoms of a non-metal or metalloid to those atoms.", "The remaining notes are on the crystal's structure and ground state.", "The gap in r²SCAN+rVV10 is typically 20 to 30% too narrow, by our tests."], "structure": {"cell": {"a": 13.429, "b": 3.836, "c": 6.282, "beta": 105.46}, "sites": [["Rb", "4i", 0.0902, 0, 0.3089], ["Be", "4i", 0.2163, 0, 0.9182], ["As", "4i", 0.3603, 0, 0.1987]], "relaxed_in": "r²SCAN+rVV10", "starting_structure": "a calculated one from the Open Quantum Materials Database"}, "values": {"mean_charges_e": {"Rb": 0.76, "Be": 1.56, "As": -2.32}, "mean_basin_volumes_Å3": {"Rb": 28.8, "Be": 3.2, "As": 46.0}}, "ground_state": {"method": "r²SCAN+rVV10", "program": "our DFT code", "energy_above_hull_meV_per_atom": 0, "magnetic_order": "none"}, "run_times": {"this_property": ["Our DFT code, r²SCAN+rVV10 single point with Bader charges (6 atoms, 240 k-points): 20 s on 4 vCPUs (Intel Xeon)."]}}